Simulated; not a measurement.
{"formula": "CeNbO4I", "space_group": "C2/m", "property": "Bader charges", "method": {"name": "r²SCAN, with Bader's analysis of the density", "program": "our DFT code", "known_error": "In our tests on over 100 crystals, our DFT code's and VASP's mean charges of an element differed by 0.01 e in the median, and by about 0.3 e at most, in perchlorates, where our DFT code's match a calculation with all the electrons."}, "notes": ["Sites are numbered by element in the order of the structure's list, and are given only where an element's atoms differ by 0.05 e or more.", "A Bader charge is not an oxidation state: in a salt it's usually smaller, and in an alloy it also counts how the atoms share the space.", "Our own script averages the atoms' charges, and gives any maximum of the density on a bond between two like atoms of a non-metal or metalloid to those atoms.", "Electrons between the atoms, as in an electride, count as an atom's unless the density has a maximum there.", "The values leave out spin–orbit coupling.", "The remaining notes are on the crystal's structure and ground state.", "r²SCAN leaves the 4f electron of trivalent Ce at the Fermi level, which can make an insulator a metal. A partly filled 4f shell has several states in r²SCAN, and a calculation can end in one that is up to 0.1 eV per atom above the lowest.", "Without a U, r²SCAN can turn an insulating oxide or halide with moments into a metal.", "r²SCAN can give a metal moments that are too large, or that the real one lacks, and can choose the wrong order."], "caution": "The crystal's structure or ground state is in some doubt; see the notes after the results.", "values": {"mean_charges_e": {"Ce": 2.36, "Nb": 2.76, "O": -1.19, "I": -0.37}, "charges_of_unlike_sites_e": {"O1": -1.22, "O2": -1.15, "O3": -1.2}, "mean_basin_volumes_Å3": {"Ce": 17.1, "Nb": 10.8, "O": 16.2, "I": 43.6}}, "structure": {"cell": {"a": 11.987, "b": 7.085, "c": 6.79, "beta": 108.77}, "sites": [["Ce", "4i", 0.2357, 0, 0.3573], ["Nb", "4i", 0.1192, 0, 0.7311], ["O", "4i", 0.046, 0, 0.3481], ["O", "4i", 0.1692, 0, 0.0153], ["O", "8j", 0.2009, 0.1959, 0.6514], ["I", "4i", 0.4985, 0, 0.7552]], "relaxed_in": "r²SCAN", "starting_structure": "a calculated one from the Alexandria database"}, "ground_state": {"method": "r²SCAN", "program": "our DFT code", "energy_above_hull_meV_per_atom": 81, "magnetic_order": "ferromagnetic", "kind_of_order_is_decided_in_this_method": false}, "notes_on_the_results": {"notes": ["The remaining notes are on the crystal's structure and ground state.", "The magnetic order is undecided, since the lowest states are too close to rank with confidence."]}, "run_times": {"this_property": ["Our DFT code, r²SCAN single point with Bader charges (14 atoms, 384 k-points, spin-polarised): 3.2 min on 16 vCPUs (Intel Xeon)."]}}